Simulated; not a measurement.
{"formula": "AuTiF6", "space_group": "P-1", "property": "infrared spectrum", "method": {"name": "r²SCAN+U+rVV10 (U = 1.4 eV on Ti), from the harmonic vibrations at Γ and the Born charges, with those charges from Berry phases, and with the electronic permittivity in HSE06", "program": "dft", "known_error": "In our tests of r²SCAN on 200 measured infrared and Raman lines of 41 crystals, half of the frequencies were within 1.6% and nine in ten within 7%, soft ones worst, but no intensity was compared with a measurement; none of those tests was on a magnet."}, "notes": ["In our tests HSE06's electronic permittivity was 5% below the measured one in MnO, and 7 to 25% below PBEsol+U's in four oxides.", "By symmetry, the optical modes are 9Ag, seen in Raman spectra alone; and 12Au, seen in infrared spectra alone.", "Only a few kinds of bond are examined in naming a mode's motion, so it may also stretch others.", "The lines are at their harmonic, transverse frequencies. Stability away from Γ wasn't calculated. Intensities are areas, averaged over directions and for a mole of the formula as it's written. A relative one has the largest as 100, and is null where symmetry forbids the line. Only the main shares of the kinetic energy are given.", "The values leave out spin–orbit coupling.", "The remaining notes are on the crystal's structure and ground state.", "With spin–orbit coupling a gap in r²SCAN+U+rVV10 is usually too narrow, so it needn't be nearer the real one than the gap without.", "r²SCAN+U+rVV10 can choose the wrong magnetic order, or give one to a crystal that really has none."], "caution": "Some of these results are doubtful; see the notes after them.", "structure": {"cell": {"a": 4.999, "b": 5.008, "c": 5.47, "alpha": 66.73, "beta": 87.76, "gamma": 61.4}, "sites": [["Au", "1a", 0, 0, 0], ["Ti", "1f", 0.5, 0, 0.5], ["F", "2i", 0.1393, 0.1459, 0.2626], ["F", "2i", 0.2425, 0.1888, 0.7228], ["F", "2i", 0.4847, 0.3965, 0.2959]], "relaxed_in": "r²SCAN+U+rVV10 (U = 1.4 eV on Ti)", "starting_structure": "a calculated one from the Alexandria database"}, "values": {"infrared_active_lines": 12, "strongest_line_cm-1": 480, "its_intensity_km_per_mol": 1199, "total_intensity_km_per_mol": 4117, "highest_polar_longitudinal_frequency_cm-1": 761, "lines": [{"frequency_cm-1": 77, "symmetry": "Ag", "relative_intensity": null, "raman_active": true, "kinetic_energy": "F 100%", "motion": "turns TiF₆ groups"}, {"frequency_cm-1": 78, "symmetry": "Au", "relative_intensity": 6, "raman_active": false, "kinetic_energy": "F 81%, Au 18%", "motion": "bends TiF₆ groups"}, {"frequency_cm-1": 113, "symmetry": "Au", "relative_intensity": 4, "raman_active": false, "kinetic_energy": "Au 42%, F 41%, Ti 17%"}, {"frequency_cm-1": 135, "symmetry": "Ag", "relative_intensity": null, "raman_active": true, "kinetic_energy": "F 100%", "motion": "turns TiF₆ groups"}, {"frequency_cm-1": 136, "symmetry": "Au", "relative_intensity": 7, "raman_active": false, "kinetic_energy": "F 61%, Au 29%"}, {"frequency_cm-1": 160, "symmetry": "Au", "relative_intensity": 0, "raman_active": false, "kinetic_energy": "F 92%", "motion": "bends TiF₆ groups"}, {"frequency_cm-1": 179, "symmetry": "Au", "relative_intensity": 5, "raman_active": false, "kinetic_energy": "F 75%", "motion": "bends TiF₆ groups"}, {"frequency_cm-1": 189, "symmetry": "Ag", "relative_intensity": null, "raman_active": true, "kinetic_energy": "F 100%", "motion": "turns TiF₆ groups"}, {"frequency_cm-1": 225, "symmetry": "Au", "relative_intensity": 14, "raman_active": false, "kinetic_energy": "F 72%, Ti 26%", "motion": "bends TiF₆ groups"}, {"frequency_cm-1": 257, "symmetry": "Au", "relative_intensity": 9, "raman_active": false, "kinetic_energy": "F 59%, Ti 39%", "motion": "bends TiF₆ groups"}, {"frequency_cm-1": 264, "symmetry": "Ag", "relative_intensity": null, "raman_active": true, "kinetic_energy": "F 100%", "motion": "bends TiF₆ groups"}, {"frequency_cm-1": 278, "symmetry": "Ag", "relative_intensity": null, "raman_active": true, "kinetic_energy": "F 100%", "motion": "bends TiF₆ groups"}, {"frequency_cm-1": 316, "symmetry": "Ag", "relative_intensity": null, "raman_active": true, "kinetic_energy": "F 100%", "motion": "bends TiF₆ groups"}, {"frequency_cm-1": 348, "symmetry": "Au", "relative_intensity": 10, "raman_active": false, "kinetic_energy": "F 51%, Ti 36%", "motion": "bends TiF₆ groups"}, {"frequency_cm-1": 376, "symmetry": "Au", "relative_intensity": 8, "raman_active": false, "kinetic_energy": "F 69%, Ti 19%", "motion": "bends TiF₆ groups"}, {"frequency_cm-1": 399, "symmetry": "Ag", "relative_intensity": null, "raman_active": true, "kinetic_energy": "F 100%", "motion": "stretches Ti–F antisymmetrically"}, {"frequency_cm-1": 470, "symmetry": "Au", "relative_intensity": 97, "raman_active": false, "kinetic_energy": "F 71%, Ti 29%", "motion": "stretches Ti–F antisymmetrically"}, {"frequency_cm-1": 480, "symmetry": "Au", "relative_intensity": 100, "raman_active": false, "kinetic_energy": "F 79%, Ti 21%", "motion": "stretches Ti–F antisymmetrically"}, {"frequency_cm-1": 513, "symmetry": "Ag", "relative_intensity": null, "raman_active": true, "kinetic_energy": "F 100%", "motion": "stretches Ti–F antisymmetrically"}, {"frequency_cm-1": 629, "symmetry": "Ag", "relative_intensity": null, "raman_active": true, "kinetic_energy": "F 100%", "motion": "stretches Ti–F symmetrically"}, {"frequency_cm-1": 629, "symmetry": "Au", "relative_intensity": 83, "raman_active": false, "kinetic_energy": "F 54%, Ti 46%", "motion": "stretches Ti–F antisymmetrically"}]}, "ground_state": {"method": "r²SCAN+U+rVV10", "program": "dft", "energy_above_hull_meV_per_atom": 49, "magnetic_order": "antiferromagnetic"}, "notes_on_the_results": {"notes": ["The second strongest line, at 470 cm⁻¹, is 97% as strong as the strongest, so a small error could make them change places.", "The Born charges, as means over directions and each element's atoms, are 2.48 for Au, 5.19 for Ti and −1.28 for F. A line's dipole needn't follow from the mean Born charges, since their principal values run from 1.67 to 2.97 for Au and from −2.84 to −0.49 for F.", "The remaining notes are on the crystal's structure and ground state.", "The crystal has moments on Au, which has no U, and in our tests on such compounds the gap in r²SCAN+U+rVV10 was typically a third of HSE06's."]}, "run_times": {"this_property": ["r²SCAN+U+rVV10 finite-difference Γ-point phonons with their ground state (16 atoms, 80 k-points, spin-polarised): 9.6 min on 16 vCPUs (Intel Xeon).", "r²SCAN+U+rVV10 single point with Berry-phase polarisation, 25 runs (16 atoms, 144 k-points, spin-polarised): 17 to 65 s each on 16 vCPUs, summing to 14 min.", "HSE06 single point (16 atoms, 24 k-points, spin-polarised): 20 s on 16 vCPUs (AMD EPYC).", "HSE06 DFPT permittivity and Born charges with their ground state (16 atoms, 24 k-points, further k-points of its own for the field's response, spin-polarised): 3.0 min on 32 vCPUs (AMD EPYC).", "Together these used 7.9 vCPU-hours."]}}